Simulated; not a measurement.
{"formula": "PdC6N4H8Cl2", "space_group": "P-1", "property": "electric field gradients and quadrupole couplings", "method": {"name": "r²SCAN+rVV10", "program": "dft", "known_error": "In our tests on 74 crystals, 83 quadrupole couplings of various elements lay typically 10% from the measured ones, and within 25% four times in five, though small ones can be far off."}, "notes": ["The gradients are for atoms at rest. Vzz is the tensor's principal value of largest size. A coupling is the size of eQVzz/h, for the isotope's tabulated quadrupole moment Q (Stone, IAEA, INDC(NDS)-0833, 2021). A site's number counts its element's sites in the structure's order.", "Our tests had no ²H, and no ¹⁴N in a molecule. Where water or a CH₃, NH₃ or NH₄ group turns, a measured coupling is an average, and can be far smaller.", "The remaining notes are on the crystal's structure and ground state.", "In a crystal of molecules, the gap in r²SCAN+rVV10 was typically 35 to 45% narrower than by G₀W₀ in our tests."], "caution": "Some of these results are doubtful; see the notes after them.", "structure": {"cell": {"a": 3.798, "b": 7.124, "c": 8.642, "alpha": 93.48, "beta": 101.39, "gamma": 91.6}, "sites": [["Pd", "1a", 0, 0, 0], ["C", "2i", 0.2908, 0.7707, 0.5873], ["C", "2i", 0.388, 0.6131, 0.6692], ["C", "2i", 0.4681, 0.9223, 0.6842], ["N", "2i", 0.3381, 0.1393, 0.1835], ["N", "2i", 0.3916, 0.3273, 0.1948], ["H", "2i", 0.1185, 0.776, 0.4726], ["H", "2i", 0.2694, 0.4031, 0.1048], ["H", "2i", 0.3197, 0.4653, 0.6432], ["H", "2i", 0.4659, 0.0707, 0.6679], ["Cl", "2i", 0.0294, 0.7303, 0.1386]], "relaxed_in": "r²SCAN+rVV10", "starting_structure": "a measured one from the Crystallography Open Database"}, "values": {"sites": {"Pd": {"Vzz_1e21_V_per_m2": null}, "C1": {"Vzz_1e21_V_per_m2": 1.38, "asymmetry": 0.37}, "C2": {"Vzz_1e21_V_per_m2": -2.58, "asymmetry": 0.2}, "C3": {"Vzz_1e21_V_per_m2": -2.52, "asymmetry": 0.46}, "N1": {"Vzz_1e21_V_per_m2": 6.89, "asymmetry": 0.12, "isotope": "14N", "quadrupole_coupling_size_MHz": 3.4, "highest_NQR_line_MHz": 2.65}, "N2": {"Vzz_1e21_V_per_m2": 6.3, "asymmetry": 0.94, "isotope": "14N", "quadrupole_coupling_size_MHz": 3.12, "highest_NQR_line_MHz": 3.07}, "H1": {"Vzz_1e21_V_per_m2": 2.97, "asymmetry": 0.07, "isotope": "2H", "quadrupole_coupling_size_MHz": 0.205, "highest_NQR_line_MHz": 0.158}, "H2": {"Vzz_1e21_V_per_m2": 3.25, "asymmetry": 0.15, "isotope": "2H", "quadrupole_coupling_size_MHz": 0.225, "highest_NQR_line_MHz": 0.177}, "H3": {"Vzz_1e21_V_per_m2": 2.96, "asymmetry": 0.08, "isotope": "2H", "quadrupole_coupling_size_MHz": 0.205, "highest_NQR_line_MHz": 0.157}, "H4": {"Vzz_1e21_V_per_m2": 2.95, "asymmetry": 0.07, "isotope": "2H", "quadrupole_coupling_size_MHz": 0.204, "highest_NQR_line_MHz": 0.156}, "Cl": {"Vzz_1e21_V_per_m2": 18.6, "asymmetry": 0.16, "Vzz_axis": "towards a neighbouring Pd", "isotope": "35Cl", "quadrupole_coupling_size_MHz": 36.8, "highest_NQR_line_MHz": 18.5}}}, "ground_state": {"method": "r²SCAN+rVV10", "program": "dft", "energy_above_hull_meV_per_atom": 268, "magnetic_order": "none"}, "notes_on_the_results": {"notes": ["In 10²¹ V/m², Vzz comes out as −16.9 (asymmetry 0.17) at Pd. That isn't given as a value, since it's what is left of large parts that cancel, on which our codes have disagreed.", "By Löwdin's projections, Cl's p orbital along the axis of Vzz holds 1.65 electrons, and the two across it 1.95 each on average. These counts move charge from anions to cations, so they compare only between sites with like neighbours, and to about 0.03 electron. In our tests such counts followed large changes of a gradient, but not always those of about 10%.", "Where the asymmetry is near 1, Vzz's sign and axis say little.", "The remaining notes are on the crystal's structure and ground state.", "Its volume ends 6% smaller and its cell's a ends 7% shorter than in the measured structure from which it began. The calculation leaves out thermal and zero-point expansion."]}, "run_times": {"this_property": ["r²SCAN+rVV10 single point with electric field gradients (21 atoms, 180 k-points): 9 s on 16 vCPUs (AMD EPYC).", "r²SCAN+rVV10 single point (21 atoms, 180 k-points): 15 s on 16 vCPUs (AMD EPYC).", "Together these used 6.4 vCPU-minutes."]}}